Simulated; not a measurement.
{"formula": "MgV4O10", "space_group": "P-1", "property": "lattice thermal conductivity", "of": {"temperature_K": 300}, "method": {"name": "the phonons' Boltzmann equation with three-phonon, four-phonon and isotope scattering but none by spins, and wave-like tunnelling between branches, on forces from r²SCAN+U", "program": "The DFT code, phono3py 4.13 and FourPhonon 1.3, with our own scripts for the force constants", "known_error": "In our test of r²SCAN near 300 K on 44 crystals that are bonded in three dimensions, it lay typically 13% above single crystals' measured values and 50% above polycrystals', and one in ten was off by a factor of 2. None of those was a metal or a magnet, or held hydrogen."}, "notes": ["The crystal is taken as perfectly ordered, and any mixing of its elements on one kind of site, as in a solid solution, would usually lower the conductivity, and greatly if their masses differ widely.", "The conductivity is a mean over directions, for the perfect lattice as it is at 0 K, whether or not that survives to this temperature.", "The force constants were fitted to the forces in 142 randomly displaced supercells, with Born charges found by perturbation theory with PBEsol+U, on the crystal as relaxed in that, with a U of 2.4 eV on V.", "The forces are those of the ferromagnetic state that was calculated, at 0 K. Heat that the spins carry is left out, and so is their scattering of phonons. That scattering would lower the lattice's part, above all where the spins are disordered. In our test at 300 K, MnF₂, MnO and MnTe, and NiO and Fe₂O₃ with a U, came out at 0.7 to 1.4 times their measured conductivities, but Cr₂O₃ at 3.4 times.", "The strongest bonds set the cubic forces' share, which says little of a loosely held atom.", "The carriers' medians are weighted by the heat that each mode carries, and that of the free path needn't be the product of the other two. These medians follow whichever modes still carry the heat, so more scattering can raise them.", "Branches are counted from the lowest at each wavevector.", "The phonons' mesh has 567 wavevectors, and a listed mode's share of the heat is that of all its equivalent wavevectors together. The modes nearest Γ also stand for the longer waves that the mesh misses, so their shares, and those of the lowest frequencies, depend on the mesh.", "Tunnelling between branches is in the conductivity, and is left out of the shares of the heat and of the medians.", "An element's sites are numbered in the order in which the structure lists them.", "The heat capacity and the diffusivity too are the vibrations' alone.", "Wavevectors q are in the reciprocal axes of the conventional cell.", "The remaining notes are on the crystal's structure and ground state.", "r²SCAN+U can choose the wrong magnetic order, or give one to a crystal that really has none.", "A U can give moments to a compound with one d electron that really has none, as it does the metal SrVO₃, and VO₂, whose ions really pair."], "caution": "The crystal's structure or ground state is in some doubt; see the notes after the results.", "structure": {"cell": {"a": 4.946, "b": 5.268, "c": 7.766, "alpha": 101.8, "beta": 108.23, "gamma": 99.89}, "sites": [["Mg", "1a", 0, 0, 0], ["V", "2i", 0.1553, 0.5965, 0.2072], ["V", "2i", 0.3328, 0.7756, 0.6814], ["O", "2i", 0.057, 0.7481, 0.7789], ["O", "2i", 0.1462, 0.354, 0.9536], ["O", "2i", 0.1866, 0.7742, 0.4499], ["O", "2i", 0.388, 0.9419, 0.1872], ["O", "2i", 0.4772, 0.5123, 0.6943]], "relaxed_in": "r²SCAN+U (U = 1 eV on V)", "starting_structure": "a calculated one from the Materials Project"}, "values": {"conductivity_W_per_m_K": 9.0, "conductivity_by_axis_W_per_m_K": {"a": 7.7, "b": 9.5, "c": 9.5}, "principal_conductivities_W_per_m_K": [7.0, 9.5, 11], "isotopically_pure_conductivity_W_per_m_K": 9.0, "conductivity_in_100_nm_grains_W_per_m_K": 5.7, "conductivity_by_axis_within_one_100_nm_grain_W_per_m_K": {"a": 4.8, "b": 6.2, "c": 5.7}, "frequency_below_which_heat_is_carried_in_100_nm_grains_cm-1": {"50%": 93, "90%": 240}, "percent_of_heat_by_the_lowest_three_branches_in_100_nm_grains": 72, "lattice_thermal_diffusivity_mm2_per_s": 3.7, "isochoric_heat_capacity_MJ_per_m3_K": 2.45, "heat_carriers": {"median_free_path_nm": 49, "median_speed_km_per_s": 3.5, "median_lifetime_ps": 12, "percent_of_heat_capacity_that_carries_half_the_heat": 0.86}, "frequency_below_which_heat_is_carried_cm-1": {"50%": 70, "90%": 177}, "percent_of_heat_by_frequency_cm-1": {"0 to 50": 30, "50 to 100": 41, "100 to 150": 16, "150 to 200": 5, "200 to 250": 3, "250 to 300": 2, "over 300": 4}, "percent_of_heat_by_branch": {"1": 29, "2": 33, "3": 20, "4": 4, "5": 2, "6": 1, "7 to 45": 11}, "modes_that_carry_the_most_heat": [{"branch": 2, "at": "q = (0, 0, 1/7)", "equivalent_wavevectors": 2, "frequency_cm-1": 27, "speed_km_per_s": 3.9, "lifetime_ps": 130, "percent_of_heat": 3.0}, {"branch": 2, "at": "q = (0, 1/9, 0)", "equivalent_wavevectors": 2, "frequency_cm-1": 31, "speed_km_per_s": 4.4, "lifetime_ps": 61, "percent_of_heat": 2.0}, {"branch": 1, "at": "q = (1/9, 0, −1/7)", "equivalent_wavevectors": 2, "frequency_cm-1": 29, "speed_km_per_s": 3.5, "lifetime_ps": 85, "percent_of_heat": 1.8}, {"branch": 1, "at": "q = (0, 1/9, 0)", "equivalent_wavevectors": 2, "frequency_cm-1": 27, "speed_km_per_s": 3.7, "lifetime_ps": 77, "percent_of_heat": 1.8}, {"branch": 3, "at": "q = (1/9, 0, −1/7)", "equivalent_wavevectors": 2, "frequency_cm-1": 55, "speed_km_per_s": 6.4, "lifetime_ps": 23, "percent_of_heat": 1.7}, {"branch": 3, "at": "q = (0, 0, 1/7)", "equivalent_wavevectors": 2, "frequency_cm-1": 51, "speed_km_per_s": 7.1, "lifetime_ps": 23, "percent_of_heat": 1.7}, {"branch": 2, "at": "q = (1/9, 0, 0)", "equivalent_wavevectors": 2, "frequency_cm-1": 32, "speed_km_per_s": 4.0, "lifetime_ps": 60, "percent_of_heat": 1.7}, {"branch": 2, "at": "q = (1/9, 0, −1/7)", "equivalent_wavevectors": 2, "frequency_cm-1": 35, "speed_km_per_s": 4.0, "lifetime_ps": 50, "percent_of_heat": 1.4}], "heat_capacity_weighted_anharmonic_linewidth_percent_of_frequency": 1.8, "cubic_forces_at_classical_thermal_displacements_percent_of_harmonic": 14, "four_phonon_percent_of_heat_carrying_phonons_scattering": 5, "tunnelling_percent_of_conductivity": 5}, "ground_state": {"method": "r²SCAN+U", "program": "dft", "energy_above_hull_meV_per_atom": 20, "magnetic_order": "ferromagnetic", "kind_of_order_is_decided_in_this_method": false}, "notes_on_the_results": {"notes": ["The direction of the lowest principal value lies 28° from a.", "The conductivity would be 5% higher without four-phonon scattering, and unchanged in the relaxation-time approximation.", "Our own correction for the longest sound waves, which phono3py's mesh samples poorly, gives 14% of the conductivity.", "The grains' walls are taken to scatter every phonon. The conductivity in grains includes 0.44 W/(m K) of tunnelling, which was calculated again with the walls' scattering added to the modes' widths. The values by axis within one grain include tunnelling.", "Tunnelling isn't calculated again for the mean values without four-phonon scattering and with one isotope of each element, but is held at 0.44 W/(m K).", "By the fitted force constants, the lowest optical mode at Γ is 103 cm⁻¹, with 60% of its kinetic energy on O (16% on O1 and 15% on O4) and 40% on V (24% on V1 and 16% on V2); and the lowest mode of the waves that double the cell, at q = (0, 0, 1/2), is 62 cm⁻¹, with 52% of its kinetic energy on V (30% on V1 and 22% on V2) and 40% on O (11% on O2 and 11% on O1). A mode can be low because its atoms are heavy, so these shares needn't show which atom is held most loosely.", "A separate calculation of its harmonic spectrum, by frozen waves, found no imaginary mode at its own wavevectors.", "The remaining notes are on the crystal's structure and ground state.", "The magnetic order is undecided, since the lowest states are too close to rank with confidence.", "The gap depends on the order: in r²SCAN+U and on the same k-points, another state, with opposed spins and no net moment, has a gap that is 0.22 eV wider."]}, "run_times": {"this_property": ["Drawing of randomly displaced supercells: 3 s on 4 vCPUs (Intel Xeon).", "r²SCAN+U single point, 65 runs (spin-polarised): from 15 s (60 atoms, 8 k-points) to 2.7 min (75 atoms, 3×3×3 k-mesh) on 16 vCPUs, summing to 46 min.", "r²SCAN+U single point, 76 runs (spin-polarised): from 41 s (45 atoms, 12 k-points) to 4.7 min (75 atoms, 12 k-points) on 4 vCPUs, summing to 2.5 h.", "r²SCAN+U single point, 5 runs (spin-polarised): from 4 s (75 atoms, 2×2×2 k-mesh) to 6 s (75 atoms, 3×3×3 k-mesh) on one H100 GPU, summing to 23 s.", "PBEsol+U single point, 5 runs (15 atoms, spin-polarised): from 7 s (40 k-points, light settings) to 81 s (60 k-points) on 4 vCPUs, summing to 2.3 min.", "PBEsol+U search for the lowest filling of the orbitals, 2 runs (15 atoms, 18 k-points, spin-polarised, light settings): 5 to 28 s each on 4 vCPUs.", "PBEsol+U relaxation (15 atoms, 60 k-points, spin-polarised, 7 steps): 14 s on 16 vCPUs (AMD EPYC).", "PBEsol+U single point with band energies, 2 runs (15 atoms, 216 k-points, spin-polarised): 12 s (bands at 59 k-points) and 30 s (bands at 203 k-points) on 16 vCPUs (AMD EPYC).", "PBEsol+U single point with band energies (15 atoms, 216 k-points, bands at 30 k-points, spin-polarised): 51 s on 4 vCPUs (Intel Xeon 6975P-C).", "PBEsol+U DFPT permittivity and Born charges with their ground state (15 atoms, 140 k-points, 192-point k-mesh for the field's response in a reduced basis, spin-polarised): 2.7 min on one H100 GPU.", "phono3py and FourPhonon, phonon Boltzmann transport with three-phonon scattering and randomly sampled four-phonon processes, after a fit of force constants to given forces (15 atoms, 567 three-phonon q-points): 11 min on 16 vCPUs (AMD EPYC).", "Together these used 25 vCPU-hours and 3.1 min of an H100."]}}